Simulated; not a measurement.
{"formula": "KAgSeO4", "space_group": "P31c", "property": "orbital make-up of the electronic states", "method": {"name": "r²SCAN, with Löwdin's projections of the states", "program": "our DFT code", "known_error": "In our tests on 61 crystals, our DFT code and VASP agreed within 0.05 eV on a centre and 1 point on a share nine times in ten, but another choice of orbitals often changes a share by 10 to 60% of itself, and typically moves a centre by 0.1 eV, or by 0.3 for an early metal's d and 0.7 for a metal's p."}, "notes": ["Our DFT code projects the states on free atoms' orbitals, made orthogonal by Löwdin's method, and our own script averages over energy, so counts and shares are approximate.", "A shell's centre is the mean energy of the middle 80% of its filled states, over all its element's atoms, and its marks are the means around their 10% and 90% points. Its count includes its share of the bonds, so a formally empty shell has one too.", "What a shell has below the lowest energy that is counted, as in the 2s bands of N, O and F, is left out, so its count can be short.", "Energies are from the valence-band top, and states are counted down to −12 eV, or −17 for K 3p. A shell may have gaps between its marks, so its centre is a mean and needn't be a level. Weight in a distant band can pull a mark far out, and the centre too.", "The shares of the highest filled and the lowest empty state are means over any states that are degenerate with them. Those within 0.3 eV can differ, since a flatter band nearby can outweigh that state.", "These states are calculated without spin–orbit coupling, which would split Se 4p.", "The remaining notes are on the crystal's structure and ground state.", "r²SCAN puts Cu's and Ag's filled d levels too high, so such a compound's gap is typically 0.8 to 1.5 eV too narrow, and can close."], "caution": "Some of these results are doubtful; see the notes after them.", "structure": {"cell": {"a": 5.588, "c": 9.196}, "sites": [["K", "2a", 0, 0, 0], ["Ag", "2b", "1/3", "2/3", 0.2309], ["Se", "2b", "1/3", "2/3", 0.7951], ["O", "2b", "1/3", "2/3", 0.9734], ["O", "6c", 0.0923, 0.3593, 0.7362]], "relaxed_in": "r²SCAN", "starting_structure": "a calculated one, made by putting other elements into a structure from the Materials Project or the Crystallography Open Database and relaxing it with the learned potential PET-OMat"}, "values": {"filled_shells": {"K 3p": {"electrons_per_atom": 6.0, "centre_eV": -11.93, "lower_mark_eV": -12.0, "upper_mark_eV": -11.9}, "Ag 4d": {"electrons_per_atom": 9.9, "centre_eV": -1.14, "lower_mark_eV": -3.0, "upper_mark_eV": -0.3}, "Se 4p": {"electrons_per_atom": 1.4, "centre_eV": -6.05, "lower_mark_eV": -6.3, "upper_mark_eV": -4.1}, "O 2p": {"electrons_per_atom": 4.9, "centre_eV": -2.98, "lower_mark_eV": -6.4, "upper_mark_eV": -0.7}}, "shares_within_0.3_eV_of_the_valence_band_top_percent": {"Ag 4d": 59, "O 2p": 39, "the rest": 2}, "shares_within_0.3_eV_of_the_conduction_band_bottom_percent": {"O 2p": 15, "Ag 4d": 1, "the rest": 84}, "shares_of_the_highest_filled_state_percent": {"Ag 4d": 58, "O 2p": 40, "the rest": 2}, "shares_of_the_lowest_empty_state_percent": {"O 2p": 12, "Ag 4d": 1, "the rest": 86}}, "ground_state": {"method": "r²SCAN", "program": "our DFT code", "energy_above_hull_meV_per_atom": 32, "magnetic_order": "none"}, "notes_on_the_results": {"notes": ["The highest energy at which K 3p holds most of the states is −11.81 eV, and the next band begins 1.50 eV above that.", "The rest of the states lies in shells that aren't named, such as most elements' outer s, or in no orbital, as between the atoms. At the conduction-band bottom it is so large that the named shells are a poor description. Most metals' empty p shells aren't projected on, so their neighbours' counts and shares take in part of that weight."]}, "run_times": {"this_property": ["Our DFT code, r²SCAN single point with density of states (14 atoms, 75 k-points, 864-point k-mesh for the density of states): 23 s on 16 vCPUs (Intel Xeon)."]}}